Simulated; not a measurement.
{"formula": "MnGaMoO6", "space_group": "P4_2nm", "property": "effective masses", "method": {"name": "r²SCAN+U without spin–orbit coupling or phonons, as the bare bands' conductivity masses, averaged over each edge's carriers at 300 K", "program": "The DFT code and BoltzTraP2 26.3.1", "known_error": "We have no test on magnets, whose masses depend strongly on the functional and the U."}, "notes": ["A carrier's mass is the harmonic mean over directions.", "The distance to the next band is the least at one k-point, among the states within 0.1 eV of the edge.", "A density-of-states mass is that of one band with both spins which would hold as many carriers.", "The moments are held in their order, which a real crystal may have lost at 300 K. Another order, even of nearly the same energy, can halve or double a heavy mass.", "These masses can depend strongly on the U, and with the same U two codes differed by a quarter in one of our tests. Real carriers in such a crystal may hop as small polarons, which are left out.", "Coordinates of k are in the reciprocal axes of the conventional cell.", "The remaining notes are on the crystal's structure and ground state.", "The gap in r²SCAN+U may be too narrow, but a U on Mo or W can also open a gap in a crystal that is really a metal.", "r²SCAN+U can choose the wrong magnetic order, or give one to a crystal that really has none."], "caution": "The crystal's structure or ground state is in some doubt; see the notes after the results.", "structure": {"cell": {"a": 4.508, "c": 8.978}, "sites": [["Mn", "2a", 0, 0, 0], ["Ga", "2a", 0, 0, 0.334], ["Mo", "2a", 0, 0, 0.6672], ["O", "4c", 0.1918, 0.1918, 0.8383], ["O", "4c", 0.1959, 0.1959, 0.1632], ["O", "4c", 0.2002, 0.2002, 0.4995]], "relaxed_in": "r²SCAN+U (U = 1.7 eV on Mn and 2.7 eV on Mo)", "starting_structure": "a calculated one from the Alexandria database"}, "values": {"electron_mass_mₑ": 2.8, "electron_masses_by_direction_mₑ": {"in the ab plane": 2.4, "along c": 4.3}, "electron_density_of_states_mass_mₑ": 3.9, "effective_density_of_conduction_states_at_300_K_per_cm3": 2e+20, "conduction_bottom_at": "near k = (0.5, 0.32, 0.5)", "distance_to_the_next_conduction_band_of_its_spin_eV": 0.0, "distance_to_the_conduction_bottom_of_the_other_spin_eV": 0.72, "hole_mass_mₑ": 1.5, "hole_masses_by_direction_mₑ": {"in the ab plane": 4.6, "along c": 0.62}, "hole_density_of_states_mass_mₑ": 3.1, "effective_density_of_valence_states_at_300_K_per_cm3": 1.4e+20, "valence_top_at": "near k = (0.5, 0.32, 0.5)", "distance_to_the_next_valence_band_of_its_spin_eV": 0.49, "distance_to_the_valence_top_of_the_other_spin_eV": 0.73}, "ground_state": {"method": "r²SCAN+U", "program": "dft", "energy_above_hull_meV_per_atom": 39, "magnetic_order": "ferromagnetic"}, "notes_on_the_results": {"notes": ["The remaining notes are on the crystal's structure and ground state.", "The gap depends on the magnetic order: on the k-points of the final runs in r²SCAN+U, an order with opposed spins at +1.6 meV per Mn or Mo atom has a gap about 0.5 eV wider than the given order's."]}, "run_times": {"this_property": ["r²SCAN+U single point with band energies, 6 runs (18 atoms, 256 k-points, spin-polarised): from 16 s (bands at 2 k-points) to 90 s (bands at 320 k-points) on 16 vCPUs, summing to 4.8 min.", "BoltzTraP2, band interpolation and Boltzmann transport (18 atoms, 6 bands, 474 irreducible k-points): 4 s on 4 vCPUs (AMD EPYC).", "Together these used 77 vCPU-minutes."]}}